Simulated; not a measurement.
{"property": "adsorption energy beyond DFT", "adsorbate": "NH3", "adsorbate_name": "ammonia", "adsorbate_formula": "H3N", "surface": "bare rutile TiO₂(110)", "series": ["Adsorption of the hydrides of C, N, O and F on bare rutile TiO₂(110), changing the element", "Adsorption of NHx on bare rutile TiO₂(110), changing the number of H", "Adsorption of NH3 on the bare (110) faces of rutile oxides, changing the metal", "Adsorption of NH3 on bare TiO₂ and SrTiO₃, changing the form and face", "Adsorption of NH3 on rutile TiO₂(110), changing how the surface is ended"], "definition": "The energy of the slab with one adsorbate, less those of the relaxed clean slab and the free adsorbate, so that a negative one means binding. It has no zero-point, thermal or spin–orbit term.", "slab": "The slab was cut from the bulk crystal, with 3 trilayers, of which the lowest is held. Its back has split water, which stands in for the crystal below. Its cell has 78 O, 12 H and 36 Ti, and one adsorbate on one side, which is 0.87 per nm².", "structures": "A value beyond DFT is from single points on r²SCAN+rVV10's lattice and structures, and not at its own minimum. The structure with the adsorbate is the lowest found in which it stays whole, from poses that learned potentials proposed. Its N is bonded to 1 Ti of the surface. It donates 1 hydrogen bond.", "methods": {"RPA": "Exact exchange and the RPA's correlation on PBEsol's orbitals, with PAW, cutoffs of 570 eV for the orbitals and 200 eV for the response, and the DFT code's own corrections for that cutoff and for the mesh. It takes the whole slab, without spin, in a cell 22 Å high, with the k-point (0.5, 0.5), and the free adsorbate in a box. rSE adds renormalised single excitations.", "the functionals": "Plane-wave PAW DFT, with a dipole correction and Gaussian smearing of 0.01 eV, extrapolated to none. r²SCAN+rVV10 relaxed the slabs at a cutoff of 570 eV with a shifted 2×2 mesh. rev-vdW-DF2, RPBE-D3, HSE06-D3 and ωB97M-V are self-consistent single points on those structures, at 510 eV (570 for ωB97M-V). D3 is the dftd3 library's, with zero damping for RPBE and Becke–Johnson damping for HSE06. The free adsorbate is in a box, at Γ. The DFT code's cutoffs are the middle of a smooth edge, and its single points have its search for lower electronic states. The slab's runs have no spin, and that with the adsorbate was tested for a magnetic state."}, "known_errors": {"beyond DFT": "Against 13 measured energies of small molecules on bare TiO₂, RPA+rSE erred by 0.23 eV (29%) on average, nearly all by binding too strongly, which missed our marks; RPA erred by 0.06 eV (8%) on average, which met our marks; r²SCAN+rVV10 erred by 0.14 eV (18%) in the same cases. rSE can overshoot in bonds to a metal with an empty d shell. In 76 adsorptions on covalent faces, mostly weak ones (with a median of 0.4 eV), correcting a cluster to CCSD(T) moved RPA+rSE by 0.03 eV (6%) on average, and the RPA alone lay 0.09 eV (17%) from the result. In tests of convergence alone, a finer mesh or a higher response cutoff moved the RPA by 0.01 eV (1%) on average.", "the functionals": "Against 25 measured energies of small molecules on bare MgO, TiO₂ and ZnO, r²SCAN+rVV10 passed our check. It missed them by 0.12 eV on average (20% of their mean), always binding too strongly, and changes between like cases by 0.08 eV (23%). The other methods' errors in the energies were 9% in rev-vdW-DF2, 17% in RPBE-D3, 24% in HSE06-D3 and 19% in ωB97M-V. In 76 adsorptions of molecules on silicon and, less often, its oxide and nitride, mostly weak ones, the mean differences from our values corrected to CCSD(T) were 8% (0.05 eV) for r²SCAN+rVV10, 10% for rev-vdW-DF2, 12% for ωB97M-V, 15% for RPBE-D3 and 17% for HSE06-D3. In 70 random cases, two searches that were at least as thorough as this one differed by over 0.05 eV in five (by up to 1.2 eV, or about 50%), and in a sixth only one of them found a minimum with the molecule whole. So a lower structure is missed in a few per cent or more. In 25 cases, 1.3 to 2 times the area moved the energy by 0.02 eV on average (1%), and 0.19 at most. In 27 cases on nine crystalline faces, a slab half as thick again moved it by 0.01 eV on average (1%) and 0.08 at most, but on rutile TiO₂(110) the thickness moved it by up to 0.3 eV (12%)."}, "notes": ["Binding on this face swings with the number of layers. On the bare slab, split water is bound about 0.1 eV (8%) more strongly than the mean for six and seven layers, and NH₃ within 2% of it. The slab's highest filled level lies in its lower half, about 0.3 eV inside the upper half's gap."], "adsorption_energy_eV": {"RPA+rSE": -1.5, "RPA": -1.3, "r²SCAN+rVV10": -1.42, "rev-vdW-DF2": -1.28, "RPBE-D3": -1.24, "HSE06-D3": -1.43, "ωB97M-V": -1.43}, "agreement": "All the methods agree on the sign.", "parts_of_RPA+rSE_eV": {"without_correlation": -0.89, "RPA_correlation": -0.41, "single_excitations": -0.2}, "structure": {"about": "In Å, from the slab's nearest atom, with z along the outward normal.", "cell_ang": [[10.972, 0.0, 0.0], [3.312, 10.46, 0.0], [0.0, 0.0, 27.0]], "adsorbate": ["N 0.11 -0.15 2.22", "H 0.71 -0.95 2.42", "H -0.79 -0.31 2.66", "H 0.51 0.68 2.65"], "nearest_atoms_of_the_slab": ["Ti 0.00 0.00 0.00", "O 1.88 -2.57 1.30", "O 1.95 -0.11 0.13", "O 0.50 1.87 0.17", "O -0.49 -1.89 0.13", "O -1.93 0.09 0.17", "O -1.89 2.58 1.30", "Ti 3.12 -1.75 0.22", "Ti 0.73 -3.50 0.22", "Ti -2.38 -1.76 -0.17", "Ti 2.40 1.74 -0.17", "O 4.29 -0.87 1.30", "O -0.46 -4.36 1.30"]}, "run_times": ["the RPA on PBEsol's orbitals, in the DFT code, 2 runs (126 to 130 atoms): 49 to 61 s each on one H200.", "the RPA on PBEsol's orbitals, for the free adsorbate, in the DFT code (4 atoms): 13 s on one H100."]}